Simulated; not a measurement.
{"formula": "MgSn2O5", "space_group": "Cmcm", "property": "point defect", "of": {"defect": "Cl on O's site", "site": ["O", "8f", 0, 0.0516, 0.1151]}, "method": {"name": "HSE06 supercell at one k-point, with the atoms held where r²SCAN left them after a search in PBEsol, and corrected for its size", "program": "VASP 6.6.1, with our DFT code for the band gap and the permittivities, and pydefect 0.10.1 for the correction", "known_error": "Twenty donors' levels were 0.13 eV from measured ones on average, but the eight deeper than 0.1 eV were 0.3 off and the worst 1.2."}, "notes": ["Only the nearest neighbours are listed, so longer bonds may be left out.", "The remaining notes are on the crystal's structure and ground state.", "The gap in r²SCAN is typically 20 to 30% too narrow, by our tests."], "caution": "Some of these results are doubtful; see the notes after them.", "values": {"host_band_gap_eV": 3.6, "stable_charges": [1, 0], "further_charges_may_be_stable": true, "transition_levels": [{"charges": "+1/0", "above_valence_band_eV": 3.55, "below_conduction_band_eV": 0.05, "kind": "shallow donor"}]}, "structure": {"cell": {"a": 3.941, "b": 10.319, "c": 10.214}, "sites": [["Mg", "4c", 0, 0.1877, 0.25], ["Sn", "8f", 0, 0.1356, 0.5666], ["O", "4c", 0, 0.7745, 0.25], ["O", "8f", 0, 0.0516, 0.1151], ["O", "8f", 0, 0.3059, 0.0642]], "relaxed_in": "r²SCAN", "starting_structure": "a calculated one from the Materials Project"}, "ground_state": {"method": "r²SCAN", "program": "our DFT code", "energy_above_hull_meV_per_atom": 57, "magnetic_order": "none"}, "notes_on_the_results": {"notes": ["Charges from +1 to −1 were calculated, in a supercell of 80 atoms whose images lie 10.2 Å apart. There, at one mean-value k-point, away from Γ, VASP relaxed 13 defect structures with PBEsol, and then, with r²SCAN, the best at each charge that the defect held. A relaxation stops, often at its first step in the second functional, once it is predicted to gain under 4 meV more in the first or 8 meV in the second, and that gain is counted. One that runs out of steps may have up to 50 meV left. The size correction (after Kumagai and Oba) uses a static permittivity of 8.1 to 10.8 by axis. Of three sites it is on the one that is lowest at a charge of +1, by 0.21 and 1.15 eV in PBEsol. Its other charges were started only there, and on another site its levels may differ.", "VASP then ran HSE06 on two of the defect's structures and on the perfect cell, with the atoms held. Those are the states that were stable in r²SCAN or might become so, and the hybrid hasn't tested any other charge. The valence-band top is the perfect cell's highest level, moved by r²SCAN's step from its k-point to the true top, and the gap of 3.6 eV is HSE06's by our DFT code. These values leave out spin–orbit coupling, which hardly changes the ground state's gap.", "As the Fermi level rises through the gap, the defect's charge goes from +1 to 0. (+1/0) is shallow: no deeper state of its electron was found, and a hydrogen-like model with a calculated band mass of 0.3 free-electron masses binds it by roughly 0.048 eV. No negative state was found to be stable in the gap (but no starting structure put a second electron into the first one's distortion).", "Counting from the valence-band top, the study from r²SCAN's energies, in the same gap, has (+1/0) at 3.54 eV. That study's energy at a charge of 0 isn't plain r²SCAN's, whose self-interaction tends to spread a carrier. The trapped electron's energy is taken from its orbital, as calculated in the same structure without that carrier. Not all of that study's levels are settled.", "At a charge of +1, it has 1 Mg at 2.39 Å, 2 Sn at 2.42 to 2.74 Å and 3 O at 2.74 to 2.88 Å, where O had 1 Mg at 1.97 Å, 2 Sn at 1.99 to 2.05 Å and 1 O at 2.76 Å, and lies 1.1 Å off the site.", "At a charge of −1 the extra electrons spread widely from each of the search's usual starting structures that settled in PBEsol, whose conduction band lies too low. So four distorted starting structures were relaxed again at a k-point where that band lies 0.99 eV higher. The lowest structure that kept those electrons localised was relaxed in r²SCAN at the usual k-point, and kept them there too.", "A shallow level's depth isn't the hybrid's own, since the model takes its mass and permittivity from the study in r²SCAN. HSE06 often makes so wide a gap too narrow, by a few tenths of an eV or, in the widest, by over 2 eV, so levels may lie further from one edge or both than is given, and one just inside the true gap may be missed."]}, "run_times": {"this_property": ["Our DFT code, r²SCAN single point (16 atoms, 48 k-points): 13 s on 4 vCPUs (Intel Xeon Platinum 8488C).", "Our DFT code, HSE06 single point with band energies (16 atoms, 81 k-points, bands at 3 k-points): 86 s on 16 vCPUs (AMD EPYC).", "Our DFT code, r²SCAN single point with band energies (16 atoms, 96 k-points, bands at 4 k-points): 8 s on 4 vCPUs (Intel Xeon 6975P-C).", "Our DFT code, r²SCAN DFPT Γ-point phonons, permittivity and Born charges with their ground state (16 atoms, 80 k-points, further k-points of its own for the field's response): 88 s on 4 vCPUs (Intel Xeon 6975P-C).", "pydefect, finite-size charge corrections, 17 runs: 2 to 4 s each on 4 vCPUs (AMD EPYC), summing to 42 s.", "Its runs, timed or not, include those on the perfect crystal, and the semilocal search for the defect's structures."]}}